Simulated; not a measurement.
{"formula": "BSe", "space_group": "P-3m1", "property": "dielectric response", "method": {"name": "r²SCAN perturbation theory for the field, and r²SCAN+rVV10 finite displacements for the vibrations, at 0 K", "program": "dft", "known_error": "In our tests against measurements, in r²SCAN, electronic permittivities of main-group and closed-shell compounds were typically 4% too high (65 crystals), and static ones under 20 were 4% off (85, mostly measured at room temperature)."}, "notes": ["The indices and the reflectance, at normal incidence, hold well below the gap and above the vibrations, and the polarisability is by Clausius and Mossotti's relation. A single permittivity is a mean over directions, and the single index and the reflectance follow from the mean electronic permittivity. The principal indices are listed lowest first, and the birefringence is their spread.", "Tensors have x along a and y in the plane of a and b, and a Born tensor is that of the atom at its site's listed position, with a row for each direction of the field.", "The listed frequencies are harmonic, at Γ and transverse, with each degenerate set given once. Stability away from Γ wasn't calculated.", "The remaining notes are on the crystal's structure and ground state.", "The gap in r²SCAN+rVV10 is typically 20 to 30% too narrow, by our tests."], "values": {"static_permittivity": 7.13, "electronic_permittivity": 6.72, "ionic_permittivity": 0.41, "refractive_index": 2.59, "principal_refractive_indices": [2.078, 2.814, 2.814], "birefringence": 0.736, "reflectance_below_the_gap": 0.196, "electronic_polarisability_Å3_per_formula_unit": 5.15, "static_permittivity_tensor": [[8.53, 0, 0], [0, 8.53, 0], [0, 0, 4.32]], "electronic_permittivity_tensor": [[7.92, 0, 0], [0, 7.92, 0], [0, 0, 4.32]], "born_charges_e": [{"site": "B", "mean": 0.76, "tensor": [[1.08, 0, 0], [0, 1.08, 0], [0, 0, 0.11]]}, {"site": "Se", "mean": -0.76, "tensor": [[-1.08, 0, 0], [0, -1.08, 0], [0, 0, -0.11]]}], "infrared_active_frequencies_cm-1": [547, 606], "permittivity_that_each_adds": [0.41, 0.0], "other_optical_frequencies_cm-1": [131, 200, 592, 1041], "highest_polar_longitudinal_frequency_cm-1": 606}, "structure": {"cell": {"a": 3.256, "c": 7.17}, "sites": [["B", "2c", 0, 0, 0.1172], ["Se", "2d", "1/3", "2/3", 0.2454]], "relaxed_in": "r²SCAN+rVV10", "starting_structure": "a calculated one from the Alexandria database"}, "ground_state": {"method": "r²SCAN+rVV10", "program": "dft", "energy_above_hull_meV_per_atom": 15, "magnetic_order": "none"}, "notes_on_the_results": {"notes": ["Of the 0.41 that the ions add to the mean permittivity, 0.41 comes from the vibration at 547 cm⁻¹ (kinetic energy 88% B and 12% Se). The polar vibrations' mean frequency, weighted by what each adds and taken over inverse squares, is 547 cm⁻¹.", "The lowest optical vibration's kinetic energy is 94% Se, and the highest one's 99% B.", "The structure's symmetry forbids piezoelectricity.", "The remaining notes are on the crystal's structure and ground state.", "The crystal's relaxation began in space group C2/m with 4 atoms in the primitive cell, and ended within 0.03 Å of the higher symmetry of space group P-3m1.", "The crystal lies 15 meV per atom above another structure of this formula, one from our own calculations in space group C2/m."]}, "run_times": {"this_property": ["r²SCAN+rVV10 finite-difference Γ-point phonons with their ground state (4 atoms, 128 k-points): 14 s on 16 vCPUs (Intel Xeon).", "r²SCAN DFPT permittivity and Born charges with their ground state (4 atoms, 128 k-points, 11×11×11 k-mesh for the density and further k-points of its own for the field's response): 82 s on 4 vCPUs (Intel Xeon).", "Together these used 9.2 vCPU-minutes."]}}